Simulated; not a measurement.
{"formula": "SrPbMnCl6", "space_group": "P-31c", "property": "magnetic ground state among collinear orders", "method": {"name": "r²SCAN+U+rVV10 (U = 1.7 eV on Mn)", "program": "dft", "known_error": "On oxides and halides with a U in our tests, it told rightly whether a magnet has a net moment or is an antiferromagnet in 158 of 184, missed measured ordered moments by 0.3 μB on average, and gave an order to 10 of 11 that really have none. Its competing phases and elements may have used any of our builds. Put on one zero, their energies agreed within 0.13 meV per atom in nine of ten, but about one magnetic run in fifty ended in another state."}, "notes": ["The moments are spins alone, and a site's is that within a sphere whose radius is about 0.4 of its atom's shortest bond.", "The values with spin–orbit coupling rest on a further run, with no atom moved and the spins started along c. All the others leave it out.", "In our tests on five chlorides and bromides, the gap in r²SCAN with a U was up to 1.5 eV too narrow.", "With spin–orbit coupling a gap in r²SCAN+U+rVV10 is usually too narrow, so it needn't be nearer the real one than the gap without."], "caution": "Some of these results are doubtful; see the notes after them.", "values": {"magnetic_order": "antiferromagnetic", "kind_of_order_is_decided_in_this_method": true, "net_moment_μB_per_formula_unit": 0.0, "site_moments_μB": {"Mn": [4.5, -4.5]}, "with_spin_orbit": {"sizes_of_spin_moments_μB": {"Mn": 4.49}}, "without_it_on_the_same_k_points": {"sizes_of_spin_moments_μB": {"Mn": 4.5}}, "list_of_orders": [{"order": "spins opposed in 2/3 of the Mn–Mn pairs at 6.98 Å and 1/3 at 7.25 Å", "energy_meV_per_magnetic_atom": -1.1}, {"order": "the ground state's order (spins opposed in none of the Mn–Mn pairs at 6.98 Å and all at 7.25 Å)", "energy_meV_per_magnetic_atom": -1.1}, {"order": "spins opposed in 2/3 of the Mn–Mn pairs at 6.98 Å and half at 7.25 Å", "energy_meV_per_magnetic_atom": -0.7}, {"order": "spins opposed in none of the Mn–Mn pairs at 6.98 Å and half at 7.25 Å", "energy_meV_per_magnetic_atom": -0.5}, {"order": "parallel spins", "energy_meV_per_magnetic_atom": 0}]}, "structure": {"cell": {"a": 6.98, "c": 12.044}, "sites": [["Sr", "2c", "1/3", "2/3", 0.25], ["Pb", "2b", 0, 0, 0], ["Mn", "2d", "2/3", "1/3", 0.25], ["Cl", "12i", 0.0364, 0.368, 0.628]], "relaxed_in": "r²SCAN+U+rVV10 (U = 1.7 eV on Mn)", "starting_structure": "a calculated one from the Alexandria database"}, "ground_state": {"method": "r²SCAN+U+rVV10", "program": "dft", "energy_above_hull_meV_per_atom": 62}, "notes_on_the_results": {"notes": ["By their coarse meshes of k-points, the list's energies can be several meV off.", "Spins are parallel out to 6.98 Å, and opposed in all of the Mn–Mn pairs at 7.25 Å and in all at 10.06 Å. The spins form alternating (001) layers, 6.0 Å apart. With its spins parallel, the net moment is 5.00 μB per formula unit, which counts the spin outside the spheres too.", "This is the lowest state found from six collinear starts. The list's distances and energies, per Mn, are from rougher runs with fewer k-points, on the structure relaxed from parallel spins. With the full k-points, and relaxed only where that promised a gain, this state lies 1.1 meV per Mn below parallel spins. Relaxing this order promised next to no gain, so its structure is the one to which the parallel start relaxed. The list leaves out further states, from −0.3 up."]}}